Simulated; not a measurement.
{"formula": "C12H13NO4S", "space_group": "P-1", "property": "orbital make-up of the electronic states", "method": {"name": "r²SCAN+rVV10, with Löwdin's projections of the states", "program": "our DFT code", "known_error": "In our tests on 61 crystals, our DFT code and VASP agreed within 0.05 eV on a centre and 1 point on a share nine times in ten, but another choice of orbitals often changes a share by 10 to 60% of itself, and typically moves a centre by 0.1 eV, or by 0.3 for an early metal's d and 0.7 for a metal's p."}, "notes": ["Our DFT code projects the states on free atoms' orbitals, made orthogonal by Löwdin's method, and our own script averages over energy, so counts and shares are approximate.", "A shell's centre is the mean energy of the middle 80% of its filled states, over all its element's atoms, and its marks are the means around their 10% and 90% points. Its count includes its share of the bonds, so a formally empty shell has one too.", "Energies are from the valence-band top, and states are counted down to −12 eV. A shell may have gaps between its marks, so its centre is a mean and needn't be a level. Weight in a distant band can pull a mark far out, and the centre too.", "The shares of the highest filled and the lowest empty state are means over any states that are degenerate with them. Those within 0.3 eV can differ, since a flatter band nearby can outweigh that state.", "The rest of the states lies in shells that aren't named, such as most elements' outer s, or in no orbital, as between the atoms.", "The remaining notes are on the crystal's structure and ground state.", "In a crystal of molecules, the gap in r²SCAN+rVV10 was typically 35 to 45% narrower than by G₀W₀ in our tests."], "caution": "Some of these results are doubtful; see the notes after them.", "values": {"filled_shells": {"C 2p": {"electrons_per_atom": 2.8, "centre_eV": -4.91, "lower_mark_eV": -9.2, "upper_mark_eV": -1.1}, "H 1s": {"electrons_per_atom": 0.7, "centre_eV": -5.59, "lower_mark_eV": -9.6, "upper_mark_eV": -3.0}, "O 2p": {"electrons_per_atom": 4.6, "centre_eV": -3.85, "lower_mark_eV": -7.5, "upper_mark_eV": -1.0}, "N 2p": {"electrons_per_atom": 3.8, "centre_eV": -5.7, "lower_mark_eV": -10.4, "upper_mark_eV": -0.5}, "S 3p": {"electrons_per_atom": 1.6, "centre_eV": -7.2, "lower_mark_eV": -9.4, "upper_mark_eV": -4.7}}, "shares_within_0.3_eV_of_the_valence_band_top_percent": {"C 2p": 64, "N 2p": 24, "O 2p": 11, "H 1s": 1, "the rest": 1}, "shares_within_0.3_eV_of_the_conduction_band_bottom_percent": {"C 2p": 68, "O 2p": 18, "H 1s": 5, "N 2p": 3, "S 3p": 1, "the rest": 5}, "shares_of_the_highest_filled_state_percent": {"C 2p": 66, "N 2p": 23, "O 2p": 8, "H 1s": 1, "the rest": 1}, "shares_of_the_lowest_empty_state_percent": {"C 2p": 70, "O 2p": 17, "H 1s": 4, "N 2p": 3, "S 3p": 1, "the rest": 5}}, "structure": {"cell": {"a": 5.853, "b": 8.166, "c": 12.833, "alpha": 106.75, "beta": 92.16, "gamma": 105.6}, "sites": [["C", "2i", 0.0657, 0.2162, 0.1618], ["C", "2i", 0.1002, 0.164, 0.2539], ["C", "2i", 0.0951, 0.7091, 0.2716], ["C", "2i", 0.0922, 0.9341, 0.7081], ["C", "2i", 0.1299, 0.3747, 0.7857], ["C", "2i", 0.148, 0.3352, 0.5567], ["C", "2i", 0.1648, 0.8309, 0.8918], ["C", "2i", 0.205, 0.3726, 0.8972], ["C", "2i", 0.2935, 0.7896, 0.2162], ["C", "2i", 0.2762, 0.5035, 0.6475], ["C", "2i", 0.3226, 0.9818, 0.7623], ["C", "2i", 0.3586, 0.9289, 0.8544], ["H", "2i", 0.0643, 0.9754, 0.6369], ["H", "2i", 0.1061, 0.2505, 0.9126], ["H", "2i", 0.1315, 0.363, 0.479], ["H", "2i", 0.2165, 0.2933, 0.1327], ["H", "2i", 0.1763, 0.4861, 0.9597], ["H", "2i", 0.1958, 0.7904, 0.9631], ["H", "2i", 0.1762, 0.602, 0.663], ["H", "2i", 0.2784, 0.1968, 0.2958], ["H", "2i", 0.2343, 0.2299, 0.5487], ["H", "2i", 0.3957, 0.3858, 0.9039], ["H", "2i", 0.4529, 0.5608, 0.628], ["H", "2i", 0.4886, 0.96, 0.3631], ["H", "2i", 0.4629, 0.0366, 0.1042], ["O", "2i", 0.2435, 0.932, 0.4684], ["O", "2i", 0.2842, 0.6295, 0.435], ["O", "2i", 0.2852, 0.7358, 0.116], ["O", "2i", 0.3158, 0.4637, 0.7474], ["N", "2i", 0.485, 0.9222, 0.2803], ["S", "2i", 0.1454, 0.7409, 0.4122]], "relaxed_in": "r²SCAN+rVV10", "starting_structure": "a measured one from the Crystallography Open Database"}, "ground_state": {"method": "r²SCAN+rVV10", "program": "our DFT code", "energy_above_hull_meV_per_atom": 230, "magnetic_order": "none"}, "notes_on_the_results": {"notes": ["What a shell has below the lowest energy that is counted, as in the 2s bands of N, O and F, is left out, so its count can be short. That limit may run through a band here, so the marks and centres of N 2p may depend on it.", "The remaining notes are on the crystal's structure and ground state.", "Its volume ends 7% smaller than in the measured structure from which it began. The calculation leaves out thermal and zero-point expansion."]}, "run_times": {"this_property": ["Our DFT code, r²SCAN+rVV10 single point with density of states (62 atoms, 60 k-points, 400-point k-mesh for the density of states): 1.9 min on 16 vCPUs (AMD EPYC)."]}}